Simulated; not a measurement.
{"formula": "Cd2(PO4)F", "space_group": "C2/c", "property": "orbital make-up of the electronic states", "method": {"name": "r²SCAN, with Löwdin's projections of the states", "program": "our DFT code", "known_error": "In our tests on 61 crystals, our DFT code and VASP agreed within 0.05 eV on a centre and 1 point on a share nine times in ten, but another choice of orbitals often changes a share by 10 to 60% of itself, and typically moves a centre by 0.1 eV, or by 0.3 for an early metal's d and 0.7 for a metal's p."}, "notes": ["Our DFT code projects the states on free atoms' orbitals, made orthogonal by Löwdin's method, and our own script averages over energy, so counts and shares are approximate.", "A shell's centre is the mean energy of the middle 80% of its filled states, over all its element's atoms, and its marks are the means around their 10% and 90% points. Its count includes its share of the bonds, so a formally empty shell has one too.", "What a shell has below the lowest energy that is counted, as in the 2s bands of N, O and F, is left out, so its count can be short.", "In our tests against measurement (in arXiv:1505.05245 and arXiv:2007.11150), r²SCAN put the d states of Zn and Cd 1.6 to 3.2 eV too high.", "Energies are from the valence-band top, and states are counted down to −12 eV, or −17 for Cd 4d. A shell may have gaps between its marks, so its centre is a mean and needn't be a level. Weight in a distant band can pull a mark far out, and the centre too.", "The shares of the highest filled and the lowest empty state are means over any states that are degenerate with them. Those within 0.3 eV can differ, since a flatter band nearby can outweigh that state.", "The remaining notes are on the crystal's structure and ground state.", "The gap in r²SCAN is typically 20 to 30% too narrow, by our tests."], "caution": "Some of these results are doubtful; see the notes after them.", "structure": {"cell": {"a": 13.945, "b": 6.715, "c": 10.575, "beta": 121.41}, "sites": [["Cd", "8f", 0.0516, 0.2402, 0.4847], ["Cd", "8f", 0.1578, 0.4005, 0.8462], ["P", "8f", 0.1761, 0.0881, 0.3056], ["O", "8f", 0.0889, 0.0293, 0.1447], ["O", "8f", 0.1317, 0.2723, 0.3472], ["O", "8f", 0.1913, 0.0811, 0.9133], ["O", "8f", 0.2113, 0.362, 0.6814], ["F", "8f", 0.0137, 0.4173, 0.8911]], "relaxed_in": "r²SCAN", "starting_structure": "a calculated one from the Materials Project"}, "values": {"filled_shells": {"Cd 4d": {"electrons_per_atom": 9.9, "centre_eV": -6.03, "lower_mark_eV": -6.9, "upper_mark_eV": -3.9}, "P 3p": {"electrons_per_atom": 1.0, "centre_eV": -4.91, "lower_mark_eV": -6.9, "upper_mark_eV": -2.5}, "O 2p": {"electrons_per_atom": 5.2, "centre_eV": -2.8, "lower_mark_eV": -6.8, "upper_mark_eV": -0.5}, "F 2p": {"electrons_per_atom": 5.8, "centre_eV": -3.05, "lower_mark_eV": -5.6, "upper_mark_eV": -1.8}}, "shares_within_0.3_eV_of_the_valence_band_top_percent": {"O 2p": 89, "Cd 4d": 8, "F 2p": 1, "the rest": 1}, "shares_within_0.3_eV_of_the_conduction_band_bottom_percent": {"O 2p": 3, "the rest": 96}, "shares_of_the_highest_filled_state_percent": {"O 2p": 88, "Cd 4d": 9, "F 2p": 2, "the rest": 1}, "shares_of_the_lowest_empty_state_percent": {"O 2p": 1, "the rest": 99}}, "ground_state": {"method": "r²SCAN", "program": "our DFT code", "energy_above_hull_meV_per_atom": 0, "magnetic_order": "none"}, "notes_on_the_results": {"notes": ["The rest of the states lies in shells that aren't named, such as most elements' outer s, or in no orbital, as between the atoms. At the conduction-band bottom it is so large that the named shells are a poor description. Most metals' empty p shells aren't projected on, so their neighbours' counts and shares take in part of that weight."]}, "run_times": {"this_property": ["Our DFT code, r²SCAN single point with density of states (32 atoms, 5×5×5 k-mesh, 10×10×10 k-mesh for the density of states): 2.1 min on 16 vCPUs (AMD EPYC)."]}}